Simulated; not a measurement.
{"formula": "Li3SbS3", "space_group": "Pna2_1", "property": "surface energy and band edges", "of": {"face": "(1 0 1)", "terminations": ["half a plane of S, with S at 0.19 Å, S at 0.88 Å and Li at 1.25 Å beneath it as cut", "half a plane of S, with 2 S at 0.26 Å, Li at 0.69 Å, Li2S at 0.93 Å, Li at 1.13 Å, Sb at 1.58 Å and LiSb at 1.78 Å beneath it as cut"]}, "method": {"name": "r²SCAN on a slab", "program": "dft"}, "notes": ["The cut leaves half of one plane on each side, and a face that ends in a whole plane can have very different values.", "The cut breaks 12.5 Li–S (2.43 to 2.78 Å) and 1.7 Sb–S (2.44 Å) bonds per nm², for the two new faces together.", "The slab's two sides differ, so its energy and stress are their means, and any pair of numbers is in the order of the terminations.", "The slab is bare and stoichiometric. A learned potential (PET-OMat) chose its cut.", "The values leave out spin–orbit coupling.", "The remaining notes are on the crystal's structure and ground state.", "The gap in r²SCAN is typically 20 to 30% too narrow, by our tests."], "caution": "Some of these results are doubtful; see the notes after them.", "values": {"mean_surface_energy_J_per_m2": null, "ionisation_energy_eV": null, "electron_affinity_eV": null}, "structure": {"cell": {"a": 8.005, "b": 6.796, "c": 10.128}, "sites": [["Li", "4a", 0.06, 0.0436, 0], ["Li", "4a", 0.0888, 0.3458, 0.4585], ["Li", "4a", 0.2431, 0.3747, 0.1588], ["Sb", "4a", 0.2368, 0.3948, 0.7751], ["S", "4a", 0.0368, 0.1384, 0.2663], ["S", "4a", 0.1607, 0.696, 0.4583], ["S", "4a", 0.178, 0.7041, 0.0818]], "relaxed_in": "r²SCAN", "starting_structure": "a calculated one from the Materials Project", "slab": {"atoms": 168, "thickness_A": 18.8, "surface_cell": {"a": 12.91, "b": 13.59, "gamma": 90.0}}}, "ground_state": {"method": "r²SCAN", "program": "dft", "energy_above_hull_meV_per_atom": 0, "magnetic_order": "none"}, "notes_on_the_results": {"notes": ["As cut, the slab has an electric field inside, from a polar cut or from charge that passes between its sides, and it wasn't relaxed. Another termination of this face needn't have one. Such a field tilts a slab's levels, and makes its energy depend on its thickness. So its figures are unreliable, and none is given as a value.", "The remaining notes are on the crystal's structure and ground state.", "Learned potentials relaxed some other structures of this formula and put them higher, and DFT didn't calculate them, so one may still be lower."], "on_the_method": {"known_error": "None applies, since it gives no value."}}, "run_times": {"this_property": ["The learned potential PET-OMat, first guess at the structure, which DFT may not use (28 atoms): 9 s on 4 vCPUs (AMD EPYC).", "The learned potential PET-OMat, screening and relaxations of candidate slabs, 5 runs (at most 128 atoms): from 2.2 min (1 face) to 10 min (13 faces) on 16 vCPUs, summing to 23 min.", "r²SCAN relaxation in a fixed cell, 2 runs (6 k-points, cell with vacuum): 29 s (56 atoms, 5 steps) and 34 s (84 atoms, 4 steps) on 16 vCPUs (AMD EPYC).", "r²SCAN single point, 25 runs: from 13 s (56 atoms, 4 k-points, cell with vacuum) to 8.0 min (168 atoms, 32 k-points, cell with vacuum) on 16 vCPUs (AMD EPYC), summing to 41 min.", "r²SCAN single point, 5 runs (28 atoms): from 14 s (18 k-points) to 29 s (30 k-points) on 4 vCPUs (AMD EPYC), summing to 97 s.", "r²SCAN single point with band energies (84 atoms, 6 k-points, bands at 14 k-points, cell with vacuum): 57 s on 16 vCPUs (AMD EPYC).", "r²SCAN single point with band energies, 2 runs (28 atoms, bands at 1 k-point): 17 s (18 k-points) and 18 s (24 k-points) on 4 vCPUs (AMD EPYC).", "HSE06 single point with band energies (28 atoms, 24 k-points, bands at 4 k-points): 31 s on 32 vCPUs (AMD EPYC).", "HSE06 single point (56 atoms, 4 k-points, cell with vacuum): 60 s on 16 vCPUs (AMD EPYC).", "Together these used 18 vCPU-hours.", "These runs were for 9 cuts of its faces together."]}}